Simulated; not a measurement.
{"formula": "LiTl5Br6", "space_group": "C2/m", "property": "orbital make-up of the electronic states", "method": {"name": "r²SCAN+rVV10, with Löwdin's projections of the states", "program": "our DFT code", "known_error": "In our tests on 61 crystals, our DFT code and VASP agreed within 0.05 eV on a centre and 1 point on a share nine times in ten, but another choice of orbitals often changes a share by 10 to 60% of itself, and typically moves a centre by 0.1 eV, or by 0.3 for an early metal's d and 0.7 for a metal's p."}, "notes": ["Our DFT code projects the states on free atoms' orbitals, made orthogonal by Löwdin's method, and our own script averages over energy, so counts and shares are approximate.", "A shell's centre is the mean energy of the middle 80% of its filled states, over all its element's atoms, and its marks are the means around their 10% and 90% points. Its count includes its share of the bonds, so a formally empty shell has one too.", "Energies are from the valence-band top, and states are counted down to −17 eV. A shell may have gaps between its marks, so its centre is a mean and needn't be a level. Weight in a distant band can pull a mark far out, and the centre too.", "The shares of the highest filled and the lowest empty state are means over any states that are degenerate with them. Those within 0.3 eV can differ, since a flatter band nearby can outweigh that state.", "The rest of the states lies in shells that aren't named, such as most elements' outer s, or in no orbital, as between the atoms. Most metals' empty p shells aren't projected on, so their neighbours' counts and shares take in part of that weight.", "These states are calculated without spin–orbit coupling, which would split Br 4p and Tl 6p.", "The remaining notes are on the crystal's structure and ground state.", "Without spin–orbit coupling, the gap in r²SCAN+rVV10 of a halide of Tl or Pb is typically about 10% too narrow.", "With spin–orbit coupling a gap in r²SCAN+rVV10 is usually too narrow, so it needn't be nearer the real one than the gap without."], "structure": {"cell": {"a": 8.057, "b": 13.157, "c": 7.791, "beta": 108.44}, "sites": [["Li", "2a", 0, 0, 0], ["Tl", "2d", 0, 0.5, 0.5], ["Tl", "4g", 0, 0.3409, 0], ["Tl", "4h", 0, 0.1828, 0.5], ["Br", "4i", 0.2135, 0, 0.7355], ["Br", "8j", 0.2119, 0.1465, 0.2139]], "relaxed_in": "r²SCAN+rVV10", "starting_structure": "a calculated one from the Alexandria database"}, "values": {"filled_shells": {"Tl 6s": {"electrons_per_atom": 1.9, "centre_eV": -3.7, "lower_mark_eV": -5.0, "upper_mark_eV": -0.4}, "Tl 6p": {"electrons_per_atom": 0.8, "centre_eV": null, "lower_mark_eV": null, "upper_mark_eV": -1.2}, "Br 4p": {"electrons_per_atom": 5.4, "centre_eV": -1.8, "lower_mark_eV": -3.6, "upper_mark_eV": -0.6}}, "shares_within_0.3_eV_of_the_valence_band_top_percent": {"Br 4p": 66, "Tl 6s": 30, "Tl 6p": 3, "the rest": 1}, "shares_within_0.3_eV_of_the_conduction_band_bottom_percent": {"Tl 6p": 80, "Br 4p": 6, "Tl 6s": 2, "the rest": 12}, "shares_of_the_highest_filled_state_percent": {"Br 4p": 65, "Tl 6s": 29, "Tl 6p": 5, "the rest": 1}, "shares_of_the_lowest_empty_state_percent": {"Tl 6p": 82, "Br 4p": 5, "the rest": 13}}, "ground_state": {"method": "r²SCAN+rVV10", "program": "our DFT code", "energy_above_hull_meV_per_atom": 47, "magnetic_order": "none"}, "notes_on_the_results": {"notes": ["Part of Tl 6p lies far down, among the s bands, which pull its lower mark down to −14.1 eV, and can pull its centre too, which comes out at −4.04 eV, so neither is given as a value."]}, "run_times": {"this_property": ["Our DFT code, r²SCAN+rVV10 single point with density of states (12 atoms, 4×4×4 k-mesh, 648-point k-mesh for the density of states): 48 s on 16 vCPUs (Intel Xeon)."]}}